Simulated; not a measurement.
{"title": "The residual resistivity of Ir (fcc) with Cu on sites of Ir, 2.9 for each 100 of all its sites", "composition, at.%": {"Ir": 97.1, "Cu": 2.9}, "the perfect crystal": "Ir (fcc), Fm-3m (225)", "series": ["The residual resistivity of Ir (fcc) with Cu on sites of Ir", "The residual resistivity of Ir (fcc) with defects, about 3 for each 100 of all the crystal's sites", "The residual resistivity of metals with Cu on sites of the host, about 3 for each 100 of all the crystal's sites"], "method": "The Kubo–Greenwood formula, summed by our own script on the levels and velocities of plane-wave PAW DFT in VASP 6.6.1, in r²SCAN, PBEsol and LDA, all on structures that PBEsol relaxed at 400 eV on 2×2×2 k-points. Each method has one self-consistent run on each cell, on 8 other inequivalent k-points, at 400 eV, with a Gaussian smearing of 0.1 eV and the PBE PAW datasets Cu and Ir. The runs have no spin, and no moments were tried. A periodic cell conducts perfectly by itself, so each one's conductivity, as a mean over directions, was summed with an added scattering rate η of 0.1 to 0.5 eV (a Lorentzian's half width), and fitted to 1/(ρ + aη) + cη. The result is the cells' mean ρ, and the extrapolation is our own. The atoms are at rest, so it leaves out phonons, as well as grain boundaries, surfaces, spin–orbit coupling and localisation beyond the cell.", "structures found by": "Three supercells of different shapes each had 208 Ir sites. In each, 6 random Ir atoms were replaced by Cu. Each cell was shaken and relaxed on the learned potential PET-MAD, and PBEsol then relaxed its atoms and its cell. The disorder is frozen in, and wasn't annealed. We didn't calculate whether the crystal would hold so much, or would hold it in this form, so a real film may instead have other defects, clusters or a second phase.", "our tests": "We compared about 680 of our results with about 3 defects for each 100 sites, in PBEsol, with the dilute limit by another method and program, which they needn't match exactly. In hosts with ample carriers, about 530 defects with no spin gave a median of 0.99 times that limit, with four fifths between 0.78 and 1.22 times, and all between 0.3 and 2.5. Another 70 weak scatterers, whose limit is under 5 µΩ·cm, gave 0.8 to 2.3 times, and 34 that were run with spin 0.2 to 1.9. In semimetals and other hosts with few carriers, 46 gave 0.1 to 3.3 times. That leaves out the cases that we call unresolved and ten whose guests lay in another place, and no larger amount was compared. The functionals share these errors, so their spread is no bound on them.", "lab check": "This method narrowly passed its lab check on crystals. r²SCAN (or PBEsol, for three with moments) was off by a factor of 1.32 on average, where our limit for passing is 1.35, against the measured residual resistivities of 21 crystals with 2 to 26% of vacancies or solutes. It gave 0.6 to 1.3 times the measured value, but 3.5 times for one nitride whose perfect crystal is unstable. It put in the right order all ten pairs that differ only in amount, and whose measured values differ by over 20%. None had interstitials or exchanged atoms, and none was of NiAl, TiN, Ru, Mo, Rh or Ir.", "results": {"r²SCAN": {"the residual resistivity, in µΩ·cm": 10.3, "the same from each cell alone, µΩ·cm": [9.2, 11.1, 10.7], "the same from η of 0.2 to 0.6 eV, µΩ·cm": 10.9, "the same for the perfect crystal, which should give zero, µΩ·cm": 0.1, "states at the Fermi level, per eV and atom": 0.86, "the perfect crystal's states there": 0.81}, "PBEsol": {"the residual resistivity, in µΩ·cm": 10.2, "the same from each cell alone, µΩ·cm": [9.2, 10.9, 10.4], "the same from η of 0.2 to 0.6 eV, µΩ·cm": 10.8, "the same for the perfect crystal, which should give zero, µΩ·cm": 0.1, "states at the Fermi level, per eV and atom": 0.9, "the perfect crystal's states there": 0.84}, "LDA": {"the residual resistivity, in µΩ·cm": 10.1, "the same from each cell alone, µΩ·cm": [9.1, 10.8, 10.5], "the same from η of 0.2 to 0.6 eV, µΩ·cm": 10.7, "the same for the perfect crystal, which should give zero, µΩ·cm": 0.1, "states at the Fermi level, per eV and atom": 0.9, "the perfect crystal's states there": 0.84}}, "the methods' range, as % of their mean": 2, "the resistivity over the number of defects for each 100 of all the sites, µΩ·cm": {"r²SCAN": 3.6, "PBEsol": 3.5, "LDA": 3.5}, "each element's rough share of the states at the Fermi level within the atoms' spheres, in r²SCAN, %": {"Ir": 98, "Cu": 2}, "the relaxed cells, in PBEsol": {"density, g/cm³": 22.3, "the perfect crystal's density, g/cm³": 22.6, "swelling over the perfect crystal with as many sites, % by volume (unsure by 0.5 points or more)": -0.4, "the largest principal strain of any cell against the perfect crystal, at equal volumes, % (unsure by up to 2 points)": 0.1, "rms move of the atoms from their sites, Å": 0.01, "shortest and typical distance from an atom of the first element to the nearest of the second, Å": {"Cu–Cu": [2.62, 4.47], "Cu–Ir": [2.68, 2.69], "Ir–Ir": [2.67, 2.7]}}, "the first cell": {"vectors, Å": [[3.833, -9.572, 9.573], [3.828, -7.659, -11.487], [13.4, 5.741, 0.003]], "atoms, Å": [["Cu", 15.31, -0.01, -3.83], ["Cu", 11.49, -7.66, 7.66], ["Cu", 3.83, -1.88, -1.87], ["Cu", 11.49, 1.92, 1.92], ["Cu", 3.83, -0.05, 0.0], ["Cu", 3.83, -1.89, 1.87], ["Ir", 17.24, -3.84, -9.57], ["Ir", 17.23, -5.75, -7.66], ["Ir", 17.23, -7.66, -5.74], ["Ir", 15.31, -11.5, -3.83], ["Ir", 17.23, -9.58, -3.82], ["Ir", 19.15, -7.67, -3.82], ["Ir", 15.31, -13.41, -1.91], ["Ir", 17.22, -11.51, -1.91], ["Ir", 19.14, -9.58, -1.91], ["Ir", 11.49, -5.75, -9.59], ["Ir", 13.4, -3.84, -9.57], ["Ir", 15.31, -1.93, -9.57], ["Ir", 9.57, -9.58, -7.66], ["Ir", 11.49, -7.66, -7.66], ["Ir", 13.41, -5.74, -7.66], ["Ir", 15.32, -3.83, -7.66], ["Ir", 9.57, -11.49, -5.75], ["Ir", 11.48, -9.57, -5.75], ["Ir", 13.4, -7.66, -5.75], ["Ir", 15.31, -5.75, -5.75], ["Ir", 17.23, -3.83, -5.75], ["Ir", 9.57, -13.41, -3.83], ["Ir", 11.49, -11.49, -3.83], ["Ir", 13.39, -9.58, -3.83], ["Ir", 15.31, -7.66, -3.83], ["Ir", 17.23, -5.75, -3.83], ["Ir", 9.59, -15.32, -1.92], ["Ir", 11.49, -13.42, -1.91], ["Ir", 13.4, -11.5, -1.91], ["Ir", 15.31, -9.57, -1.91], ["Ir", 17.23, -7.66, -1.91], ["Ir", 15.32, -11.49, 0.0], ["Ir", 17.23, -9.58, 0.01], ["Ir", 19.15, -7.67, 0.01], ["Ir", 5.74, -7.67, -9.58], ["Ir", 7.65, -5.77, -9.57], ["Ir", 9.57, -3.84, -9.57], ["Ir", 5.75, -9.57, -7.66], ["Ir", 7.66, -7.66, -7.67], ["Ir", 9.58, -5.75, -7.66], ["Ir", 11.49, -3.83, -7.66], ["Ir", 13.4, -1.92, -7.65], ["Ir", 15.31, 0.0, -7.64], ["Ir", 5.74, -11.49, -5.75], ["Ir", 7.66, -9.57, -5.76], ["Ir", 9.57, -7.66, -5.75], ["Ir", 11.49, -5.74, -5.75], ["Ir", 13.4, -3.83, -5.74], ["Ir", 15.32, -1.92, -5.75], ["Ir", 7.64, -11.48, -3.84], ["Ir", 9.58, -9.58, -3.83], ["Ir", 11.49, -7.66, -3.82], ["Ir", 13.4, -5.74, -3.83], ["Ir", 15.32, -3.82, -3.83], ["Ir", 7.67, -13.41, -1.91], ["Ir", 9.57, -11.49, -1.91], ["Ir", 11.49, -9.57, -1.91], ["Ir", 13.4, -7.66, -1.91], ["Ir", 15.32, -5.74, -1.91], ["Ir", 17.23, -3.83, -1.91], ["Ir", 7.67, -15.32, 0.0], ["Ir", 9.57, -13.41, 0.0], ["Ir", 11.49, -11.49, 0.0], ["Ir", 13.41, -9.58, 0.01], ["Ir", 15.32, -7.66, 0.0], ["Ir", 17.23, -5.75, 0.0], ["Ir", 13.39, -11.49, 1.93], ["Ir", 15.32, -9.58, 1.91], ["Ir", 17.22, -7.66, 1.93], ["Ir", 3.83, -7.65, -7.65], ["Ir", 5.75, -5.75, -7.67], ["Ir", 7.66, -3.83, -7.65], ["Ir", 5.74, -7.66, -5.75], ["Ir", 7.66, -5.75, -5.74], ["Ir", 9.57, -3.83, -5.74], ["Ir", 11.49, -1.92, -5.74], ["Ir", 13.4, 0.0, -5.74], ["Ir", 5.74, -9.57, -3.83], ["Ir", 7.66, -7.66, -3.83], ["Ir", 9.59, -5.74, -3.83], ["Ir", 11.49, -3.82, -3.82], ["Ir", 13.41, -1.91, -3.83], ["Ir", 5.75, -11.5, -1.91], ["Ir", 7.66, -9.57, -1.91], ["Ir", 9.57, -7.65, -1.91], ["Ir", 11.49, -5.75, -1.91], ["Ir", 13.4, -3.82, -1.91], ["Ir", 15.32, -1.91, -1.91], ["Ir", 7.66, -11.49, 0.0], ["Ir", 9.57, -9.57, 0.0], ["Ir", 11.49, -7.66, 0.0], ["Ir", 13.4, -5.74, 0.0], ["Ir", 15.32, -3.83, 0.0], ["Ir", 7.66, -13.4, 1.92], ["Ir", 9.57, -11.49, 1.92], ["Ir", 11.49, -9.57, 1.92], ["Ir", 13.4, -7.66, 1.92], ["Ir", 15.33, -5.74, 1.92], ["Ir", 17.23, -3.82, 1.92], ["Ir", 13.4, -9.57, 3.84], ["Ir", 15.32, -7.66, 3.83], ["Ir", 17.24, -5.75, 3.84], ["Ir", 3.83, -5.74, -5.74], ["Ir", 5.73, -3.83, -5.74], ["Ir", 7.65, -1.92, -5.74], ["Ir", 3.83, -7.65, -3.82], ["Ir", 5.73, -5.74, -3.83], ["Ir", 7.65, -3.84, -3.83], ["Ir", 9.57, -1.91, -3.82], ["Ir", 11.49, 0.0, -3.82], ["Ir", 13.4, 1.91, -3.83], ["Ir", 5.75, -7.66, -1.92], ["Ir", 7.65, -5.74, -1.91], ["Ir", 9.57, -3.83, -1.91], ["Ir", 11.49, -1.9, -1.91], ["Ir", 13.41, 0.01, -1.91], ["Ir", 5.75, -9.58, 0.01], ["Ir", 7.66, -7.66, 0.0], ["Ir", 9.57, -5.74, 0.0], ["Ir", 11.49, -3.82, 0.0], ["Ir", 13.4, -1.91, 0.0], ["Ir", 15.31, 0.0, -0.01], ["Ir", 5.75, -11.49, 1.92], ["Ir", 7.66, -9.57, 1.92], ["Ir", 9.57, -7.65, 1.92], ["Ir", 11.49, -5.74, 1.92], ["Ir", 13.41, -3.83, 1.92], ["Ir", 15.31, -1.91, 1.92], ["Ir", 7.66, -11.49, 3.85], ["Ir", 9.57, -9.57, 3.84], ["Ir", 11.49, -7.66, 3.84], ["Ir", 13.4, -5.74, 3.83], ["Ir", 15.32, -3.83, 3.84], ["Ir", 13.4, -7.66, 5.75], ["Ir", 15.33, -5.75, 5.76], ["Ir", 17.24, -3.83, 5.75], ["Ir", 15.31, 1.91, -5.73], ["Ir", 3.81, -3.83, -3.81], ["Ir", 5.73, -1.92, -3.82], ["Ir", 7.64, -0.01, -3.82], ["Ir", 3.83, -5.73, -1.91], ["Ir", 5.74, -3.82, -1.91], ["Ir", 7.64, -1.9, -1.91], ["Ir", 9.57, 0.0, -1.91], ["Ir", 11.47, 1.91, -1.9], ["Ir", 13.42, 3.82, -1.9], ["Ir", 3.84, -7.66, 0.0], ["Ir", 5.74, -5.73, 0.0], ["Ir", 7.66, -3.83, 0.0], ["Ir", 9.57, -1.91, 0.0], ["Ir", 11.49, 0.01, 0.0], ["Ir", 13.4, 1.91, 0.0], ["Ir", 5.75, -7.66, 1.92], ["Ir", 7.65, -5.75, 1.91], ["Ir", 9.57, -3.83, 1.92], ["Ir", 11.49, -1.9, 1.92], ["Ir", 13.41, 0.01, 1.92], ["Ir", 5.74, -9.57, 3.83], ["Ir", 7.66, -7.66, 3.84], ["Ir", 9.58, -5.74, 3.83], ["Ir", 11.49, -3.83, 3.83], ["Ir", 13.4, -1.92, 3.83], ["Ir", 15.31, 0.0, 3.83], ["Ir", 5.75, -11.5, 5.75], ["Ir", 7.66, -9.58, 5.76], ["Ir", 9.58, -7.66, 5.75], ["Ir", 11.49, -5.75, 5.75], ["Ir", 13.41, -3.84, 5.75], ["Ir", 15.32, -1.92, 5.75], ["Ir", 13.4, -5.75, 7.66], ["Ir", 15.32, -3.84, 7.67], ["Ir", 1.92, -3.83, -1.92], ["Ir", 5.75, 0.01, -1.9], ["Ir", 3.83, -3.82, 0.0], ["Ir", 5.76, -1.91, 0.0], ["Ir", 7.65, 0.01, 0.0], ["Ir", 9.57, 1.92, 0.0], ["Ir", 11.49, 3.83, 0.0], ["Ir", 3.83, -5.72, 1.91], ["Ir", 5.74, -3.81, 1.91], ["Ir", 7.65, -1.91, 1.91], ["Ir", 9.58, 0.0, 1.91], ["Ir", 3.83, -7.65, 3.83], ["Ir", 5.74, -5.74, 3.83], ["Ir", 7.66, -3.83, 3.83], ["Ir", 9.57, -1.91, 3.82], ["Ir", 11.49, 0.0, 3.83], ["Ir", 5.75, -7.66, 5.75], ["Ir", 7.66, -5.75, 5.75], ["Ir", 9.57, -3.83, 5.74], ["Ir", 11.49, -1.92, 5.74], ["Ir", 5.74, -9.57, 7.66], ["Ir", 7.67, -7.68, 7.66], ["Ir", 9.57, -5.75, 7.66], ["Ir", 1.9, -1.92, -0.01], ["Ir", 5.74, 1.9, -0.01], ["Ir", 1.91, -3.82, 1.91], ["Ir", 5.75, 0.0, 1.91], ["Ir", 3.83, -3.83, 3.82], ["Ir", 3.83, -5.74, 5.74], ["Ir", 3.83, -7.66, 7.65], ["Ir", 0.02, 0.0, 0.0]]}, "run_times": ["relaxations with the learned potential PET-MAD, and not DFT, 4 runs (208 atoms): 15 to 34 s each on 4 vCPUs (AMD EPYC, Intel Xeon).", "PBEsol relaxation, in VASP, 4 runs (208 atoms): 1,807 to 5,021 s each on 32 vCPUs (AMD EPYC).", "r²SCAN single point with optical matrix elements, in VASP, 6 runs (208 atoms): 3,081 to 7,187 s each on 32 vCPUs (AMD EPYC, Intel Xeon).", "PBEsol single point with optical matrix elements, in VASP, 6 runs (208 atoms): 2,370 to 6,811 s each on 32 vCPUs (AMD EPYC).", "LDA single point with optical matrix elements, in VASP, 6 runs (208 atoms): 1,721 to 5,529 s each on 32 vCPUs (AMD EPYC, Intel Xeon)."]}